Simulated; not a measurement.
{"formula": "Sr3PbCl8", "space_group": "I4/mmm", "property": "electric field gradients and quadrupole couplings", "method": {"name": "r²SCAN+rVV10", "program": "dft", "known_error": "In our tests on 74 crystals, 83 quadrupole couplings of various elements lay typically 10% from the measured ones, and within 25% four times in five, though small ones can be far off."}, "notes": ["The gradients are for atoms at rest. Vzz is the tensor's principal value of largest size. A coupling is the size of eQVzz/h, for the isotope's tabulated quadrupole moment Q (Stone, IAEA, INDC(NDS)-0833, 2021). A site's number counts its element's sites in the structure's order.", "Spin–orbit coupling is left out, which can move the gradients at and beside Pb. In our tests it moved some heavy elements' by next to nothing, and Bi's in Bi₂Se₃ by over half.", "We haven't compared a gradient at Pb with measurement, so the known error doesn't cover it.", "The remaining notes are on the crystal's structure and ground state.", "Without spin–orbit coupling, the gap in r²SCAN+rVV10 of a halide of Tl or Pb is typically about 10% too narrow.", "With spin–orbit coupling a gap in r²SCAN+rVV10 is usually too narrow, so it needn't be nearer the real one than the gap without."], "values": {"sites": {"Sr1": {"Vzz_1e21_V_per_m2": 0.143, "asymmetry": 0.0, "isotope": "87Sr", "quadrupole_coupling_size_MHz": 1.06, "highest_NQR_line_MHz": 0.176}, "Sr2": {"Vzz_1e21_V_per_m2": -0.074, "asymmetry": 0.0, "isotope": "87Sr", "quadrupole_coupling_size_MHz": 0.544, "highest_NQR_line_MHz": 0.091}, "Pb": {"Vzz_1e21_V_per_m2": 0.093, "asymmetry": 0.0}, "Cl": {"Vzz_1e21_V_per_m2": 1.91, "asymmetry": 0.01, "Vzz_axis": "towards a neighbouring Pb", "isotope": "35Cl", "quadrupole_coupling_size_MHz": 3.77, "highest_NQR_line_MHz": 1.88}}}, "structure": {"cell": {"a": 6.952, "c": 13.903}, "sites": [["Sr", "2a", 0, 0, 0], ["Sr", "4d", 0, 0.5, 0.25], ["Pb", "2b", 0, 0, 0.5], ["Cl", "16m", 0.2498, 0.2498, 0.1251]], "relaxed_in": "r²SCAN+rVV10", "starting_structure": "a calculated one, made by putting other elements into a structure from the Materials Project or the Crystallography Open Database and relaxing it with the learned potential PET-OMat"}, "ground_state": {"method": "r²SCAN+rVV10", "program": "dft", "energy_above_hull_meV_per_atom": 14, "magnetic_order": "none"}, "notes_on_the_results": {"notes": ["Among the atoms of Cl, Vzz lies along 4 different directions.", "By Löwdin's projections, Cl's p orbital along the axis of Vzz holds 1.80 electrons, and the two across it 1.85 each on average. These counts move charge from anions to cations, so they compare only between sites with like neighbours, and to about 0.03 electron. In our tests an imbalance of under 0.2 electron followed the gradient poorly."]}, "run_times": {"this_property": ["r²SCAN+rVV10 single point with electric field gradients (12 atoms, 147 k-points): 30 s on 4 vCPUs (Intel Xeon).", "r²SCAN+rVV10 single point (12 atoms, 147 k-points): 35 s on 4 vCPUs (Intel Xeon).", "Together these used 4.3 vCPU-minutes."]}}